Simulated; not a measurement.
{"formula": "La3RhO7", "space_group": "Cmcm", "property": "refractive index and optical absorption", "method": {"name": "r²SCAN by independent particles, moved to HSE06's gap, without excitons, local fields, phonons or spin–orbit coupling", "program": "dft", "known_error": "We have no test on magnets, and in our tests on 54 other crystals with direct gaps over 1.2 eV, it missed the refractive index measured below the gap by 3% on average."}, "notes": ["The onsets share the error of HSE06's gap. In our one test on a magnet of a 4d or 5d metal HSE06's gap was about 2 eV wider than the measured one, and in 44 magnetic insulators of 3d metals it missed by 0.7 eV on average.", "Coordinates of k are in the reciprocal axes of the conventional cell.", "The remaining notes are on the crystal's structure and ground state.", "r²SCAN can choose the wrong magnetic order, or give one to a crystal that really has none."], "caution": "Some of these results are doubtful; see the notes after them.", "structure": {"cell": {"a": 11.258, "b": 7.385, "c": 7.602}, "sites": [["La", "4a", 0, 0, 0], ["La", "8g", 0.2175, 0.3219, 0.25], ["Rh", "4b", 0, 0.5, 0], ["O", "4c", 0, 0.4095, 0.25], ["O", "8g", 0.13, 0.0328, 0.25], ["O", "16h", 0.1247, 0.3202, 0.544]], "relaxed_in": "r²SCAN", "starting_structure": "a guess, made by putting other elements into another crystal's structure, and relaxing or resizing it with learned potentials"}, "values": {"refractive_index_at_long_wavelengths": 2.67, "electronic_permittivity": 7.16, "refractive_index_at_589_nm": 3.01, "refractive_index_at_589_nm_by_polarisation": {"along a": 3.09, "along b": 3.05, "along c": 2.9}, "birefringence_at_long_wavelengths": 0.127, "birefringence_at_589_nm": 0.192, "abbe_number": null, "onset_of_direct_absorption_at_1_per_μm_eV": 1.25, "onset_above_band_gap_eV": 0.26, "onset_of_direct_absorption_at_10_per_μm_eV": 1.32, "direct_absorption_at_589_nm_per_μm": 9.4, "efficiency_of_an_ideal_solar_cell_0.5_μm_thick_by_direct_absorption_percent": 23.5}, "ground_state": {"method": "r²SCAN", "program": "dft", "energy_above_hull_meV_per_atom": 23, "magnetic_order": "ferromagnetic", "kind_of_order_is_decided_in_this_method": false}, "notes_on_the_results": {"notes": ["Every transition is moved up by 1.03 eV, which makes the least direct gap 1.24 eV, as in HSE06. The band gap in HSE06 is 0.99 eV, and without phonons nothing is absorbed between the two.", "The transition across r²SCAN's least direct gap, at a point near k = (0.5, 0.5, 0.36), is forbidden or nearly so: its Kane energy 2|p|²/m is under 0.01 eV. The first transition at that point whose mean Kane energy is 1 eV or more lies 2.35 eV higher. But absorption is strong just above that gap, so the transition across the least direct gap doesn't describe the edge.", "The polarisations' onsets lie close together: their spread, from where one reaches 1 per μm to where all do, is 0.03 eV.", "Up to 8 eV, the mean ε₂, smoothed, has 5 peaks, of which the lowest in energy and the most prominent are 5.7 at 1.4 eV, 5.4 at 2.6 eV, 4.8 at 3.3 eV and 5.5 at 7.3 eV.", "Light of 589 nm lies above the direct gap, so the index there is the real part of a complex one, which we haven't tested and which can change fast with the wavelength. The mean index rises by 0.1596 from 656 to 486 nm, for an Abbe number of 12.6, which doesn't count, since the crystal absorbs at or near those wavelengths.", "Sunlight (AM1.5G) offers 48.7 mA/cm² above the band gap of 0.99 eV, of which a film 500 nm thick on a mirror, with no reflection at its front, absorbs 36.7 by direct transitions. With only the radiative loss of a perfect absorber with that gap, a film's efficiency would be 23.5%. That is as uncertain as the absorption near the edge.", "The shift exceeds the gap that it corrects, so the strength of the absorption near the edge is uncertain. Where that absorption is strong, the index is uncertain too, even at long wavelengths. In a magnet one shift for all transitions is crude, and those within an ion's own shell, which colour many such crystals, are missing. r²SCAN misplaces the f levels of La, so the transitions from or to them are unreliable.", "HSE06 can hold up moments and open a false gap in a compound of a 4d or 5d metal that is really a metal, as many ruthenates and molybdates are.", "The remaining notes are on the crystal's structure and ground state.", "The magnetic order is undecided, since the lowest states are too close to rank with confidence.", "Without a U, the gap in r²SCAN of a compound with moments on an open d shell can be several times too narrow.", "The ground state leaves out spin–orbit coupling, which is strong on Rh, and can change or remove the moments, and with them the order and any gap."]}, "run_times": {"this_property": ["HSE06 single point with band energies (22 atoms, 3×3×3 k-mesh, bands at 10 k-points, spin-polarised): 1.7 min on 16 vCPUs (AMD EPYC).", "PBEsol+U single point, 6 runs (22 atoms, 8 k-points, spin-polarised): 13 to 18 s each on 4 vCPUs (AMD EPYC), summing to 92 s.", "PBEsol+U search for the lowest filling of the orbitals (22 atoms, 8 k-points, spin-polarised, light settings): 2.3 min on 4 vCPUs (AMD EPYC).", "HSE06 single point with band energies (22 atoms, 3×3×3 k-mesh, bands at 10 k-points, spin-polarised): 8.8 min on 16 vCPUs (AMD EPYC).", "r²SCAN single point with independent-particle optics, 2 runs (22 atoms, 384 k-points, spin-polarised): 84 s (1 k-point for the optics, 108 empty bands) and 34 min (150 empty bands) on 16 vCPUs (AMD EPYC).", "Together these used 12 vCPU-hours."]}}